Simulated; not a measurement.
{"formula": "La3BiMn8O20", "space_group": "Pm", "property": "relaxed structure and formation energy", "method": {"name": "r²SCAN+U (U = 1.7 eV on Mn)", "program": "our DFT code", "known_error": "On oxides and halides with a U in our tests, it missed measured formation enthalpies by 0.03 eV per atom and volumes by 1% on average. Its competing phases and elements may have used any of our builds. Put on one zero, their energies agreed within 0.13 meV per atom in nine of ten, but about one magnetic run in fifty ended in another state."}, "notes": ["A learned potential took the relaxation's first steps, and DFT finished it. No distortion of lower symmetry was looked for, except any that an order of spins or orbitals brings, so the crystal may be unstable against one.", "The values with spin–orbit coupling rest on a further run, with no atom moved and the spins started along c. All the others leave it out. In our tests on six compounds, our DFT code and VASP differed by 0.01 eV per atom on average in the coupling's effect on the formation energy.", "The hull is built from a list of measured and predicted phases of these elements, in the same method. Most of those were relaxed by a learned potential and then loosely by DFT, which in a few left the potential's cell as it was.", "The energies of the metals with a U, and of O₂, F₂ and Cl₂, each have a shift that is fitted to measured formation enthalpies.", "A label such as La1 counts that element's sites, in the structure's order.", "Its gap is called direct or indirect in the zone of the magnetic cell, which is twice as large as the crystal's primitive cell and folds its bands.", "In our tests on oxides, the gap in r²SCAN with a U missed measured ones by 0.5 eV on average, and was about as often too wide as too narrow.", "r²SCAN+U can choose the wrong magnetic order, or give one to a crystal that really has none."], "caution": "Some of these results are doubtful; see the notes after them.", "values": {"formation_energy_eV_per_atom": -2.427, "energy_above_hull_meV_per_atom": 0, "band_gap_eV": 1.74, "gap_is_direct": true, "least_direct_gap_eV": 1.74, "density_g_per_cm3": 6.02, "volume_Å3_per_atom": 11.93, "magnetic_order": "antiferromagnetic", "kind_of_order_is_decided_in_this_method": true, "net_moment_μB_per_formula_unit": 0.0, "formation_energy_with_spin_orbit_eV_per_atom": -2.41, "band_gap_with_spin_orbit_eV": 1.71, "dimensions_of_bonding": 3, "is_polar": true, "nearest_neighbours_Å": {"Mn–O": 1.87, "Bi–O": 2.35, "La–O": 2.39}, "neighbours": {"La1, La2 and La3": "8 O at 2.39 to 2.64 Å", "Bi": "8 O at 2.35 to 2.64 Å", "Mn1, Mn2 and Mn3": "5 O at 1.91 to 2.13 Å [MnO₅ square pyramid]", "Mn4": "5 O (2 at 1.90, 2 at 1.92 and 1 at 2.18 Å) [MnO₅ square pyramid]", "Mn5 and Mn6": "6 O at 1.87 to 1.95 Å [MnO₆ octahedron, angles 80 to 98°]", "O1, O2 and O10": "2 Mn at 1.93 to 1.94 Å (99 to 100° apart) and 2 La at 2.39 to 2.49 Å", "O3, O4 and O13": "2 Mn at 1.92 to 1.95 Å (99 to 100° apart), 1 Bi at 2.37 to 2.49 Å and 1 La at 2.42 to 2.50 Å", "O5 and O6": "3 Mn (2 at 1.88 to 1.89 and 1 at 2.13 to 2.18 Å, the nearest two 95° apart)", "O7 and O8": "3 Mn (2 at 1.87 to 1.88 and 1 at 2.10 to 2.11 Å, the nearest two 95° apart)", "O9 and O12": "2 Mn at 1.91 to 1.93 Å (126° apart) and 2 La at 2.47 to 2.58 Å", "O11": "2 Mn at 1.92 and 1.94 Å (125° apart), 1 Bi at 2.35 Å and 1 La at 2.64 Å", "O14": "2 Mn at 1.90 and 1.91 Å (126° apart), 1 La at 2.45 Å and 1 Bi at 2.64 Å"}, "shortest_distances_of_other_pairs_Å": {"Mn–Mn": 2.77, "Bi–Mn": 3.36, "La–Mn": 3.39, "La–La": 3.74, "La–Bi": 3.74}, "lowest_mixture_of_other_formulas": [{"formula": "LaMn2O5", "space_group": "Pbam", "share_of_atoms": 0.75, "formation_energy_eV_per_atom": -2.631, "structure_is_from": "the Materials Project"}, {"formula": "BiMn2O5", "space_group": "Pbam", "share_of_atoms": 0.25, "formation_energy_eV_per_atom": -1.814, "structure_is_from": "the Materials Project"}], "energy_above_that_mixture_meV_per_atom": 0}, "structure": {"cell": {"a": 7.649, "b": 5.751, "c": 8.681, "beta": 90.16}, "sites": [["La", "1a", 0, 0, 0], ["La", "1a", 0.2107, 0, 0.4955], ["La", "1a", 0.5034, 0, 0.841], ["Bi", "1a", 0.7033, 0, 0.3417], ["Mn", "1b", 0.2688, 0.5, 0.8174], ["Mn", "1b", 0.452, 0.5, 0.5209], ["Mn", "1b", 0.7678, 0.5, 0.0206], ["Mn", "1b", 0.943, 0.5, 0.3202], ["Mn", "2c", 0.3607, 0.2591, 0.1686], ["Mn", "2c", 0.8583, 0.2593, 0.6686], ["O", "1a", 0.0103, 0, 0.7206], ["O", "1a", 0.2086, 0, 0.2198], ["O", "1a", 0.5153, 0, 0.1195], ["O", "1a", 0.7051, 0, 0.6151], ["O", "1b", 0.0077, 0.5, 0.7325], ["O", "1b", 0.2111, 0.5, 0.234], ["O", "1b", 0.5101, 0.5, 0.1055], ["O", "1b", 0.7088, 0.5, 0.6073], ["O", "2c", 0.263, 0.2524, 0.9643], ["O", "2c", 0.3581, 0.2821, 0.6676], ["O", "2c", 0.4632, 0.2506, 0.3734], ["O", "2c", 0.7618, 0.2518, 0.8741], ["O", "2c", 0.8554, 0.282, 0.1708], ["O", "2c", 0.955, 0.2537, 0.4657]], "relaxed_in": "r²SCAN+U (U = 1.7 eV on Mn)", "before_relaxation": {"source": "a calculated one from the Materials Project", "space_group": "Pm", "cell": {"a": 7.746, "b": 5.83, "c": 8.791, "beta": 90.08}, "sites": [["La", "1a", 0, 0, 0], ["La", "1a", 0.2092, 0, 0.4973], ["La", "1a", 0.5032, 0, 0.8432], ["Bi", "1a", 0.7043, 0, 0.3423], ["Mn", "1b", 0.2651, 0.5, 0.8195], ["Mn", "1b", 0.4511, 0.5, 0.522], ["Mn", "1b", 0.7646, 0.5, 0.0214], ["Mn", "1b", 0.9435, 0.5, 0.3217], ["Mn", "2c", 0.358, 0.2582, 0.1705], ["Mn", "2c", 0.8569, 0.2574, 0.6699], ["O", "1a", 0.0108, 0, 0.7221], ["O", "1a", 0.2044, 0, 0.2221], ["O", "1a", 0.5134, 0, 0.1206], ["O", "1a", 0.7016, 0, 0.6162], ["O", "1b", 0.0081, 0.5, 0.734], ["O", "1b", 0.2075, 0.5, 0.2375], ["O", "1b", 0.5081, 0.5, 0.1051], ["O", "1b", 0.7064, 0.5, 0.6077], ["O", "2c", 0.2603, 0.2498, 0.966], ["O", "2c", 0.357, 0.2784, 0.67], ["O", "2c", 0.4594, 0.2486, 0.3751], ["O", "2c", 0.7605, 0.2495, 0.8753], ["O", "2c", 0.8552, 0.2784, 0.1716], ["O", "2c", 0.9533, 0.2506, 0.4664]]}}, "notes_on_the_results": {"notes": ["Through its 8 O, La1 shares edges with 2 La, 1 Bi and 6 Mn, and corners with 2 La and 4 Mn. Through its 8 O, La2 shares edges with 1 La, 2 Bi and 6 Mn, and corners with 2 La and 4 Mn. Through its 8 O, La3 shares edges with 3 La and 6 Mn, and corners with 2 Bi and 4 Mn. Through its 8 O, Bi shares edges with 3 La and 6 Mn, and corners with 2 La and 4 Mn. Through its 5 to 6 O, each Mn shares edges with 0 to 3 La, 0 to 2 Bi and 1 to 2 Mn, and corners with 0 to 4 La, 0 to 2 Bi and 4 Mn (Mn–O–Mn 125 to 132°).", "The formation energy is relative to double hcp La, rhombohedral Bi, Mn's fitted energy and O₂'s fitted energy.", "No other structure of this formula was found to lie lower.", "Occupations of the d shells' natural orbitals, out of 1 for each spin, with U = 1.7 eV on Mn: Mn1, majority 0.99 × 3, 0.97, 0.47 and minority 0.26, 0.12, 0.09, 0.08 × 2; Mn2, majority 0.99 × 3, 0.97, 0.47 and minority 0.25, 0.12, 0.09, 0.08 × 2; Mn3, majority 0.99 × 3, 0.96, 0.47 and minority 0.26, 0.12, 0.09, 0.08 × 2; Mn4, majority 1.00, 0.99 × 2, 0.96, 0.47 and minority 0.26, 0.11, 0.09, 0.08 × 2. Other sites are left out.", "The electrons with a U may settle in several states, and this is the lowest that a search found in this cell."]}, "run_times": {"relaxation_and_ground_state": ["The learned potential PET-OMat, first guess at the structure, which DFT may not use (32 atoms): 14 s on 4 vCPUs (AMD EPYC).", "Our DFT code, r²SCAN+U single point, 48 runs (spin-polarised): from 12 s (32 atoms, 16 k-points, light settings) to 2.4 min (64 atoms, 60 k-points) on 16 vCPUs, summing to 23 min.", "Our DFT code, r²SCAN+U single point, 15 runs (32 atoms, 16 k-points, spin-polarised, light settings): 30 to 42 s each on 4 vCPUs (AMD EPYC), summing to 9.2 min.", "Our DFT code, r²SCAN+U search for the lowest filling of the orbitals, 2 runs (spin-polarised, light settings): 60 s (32 atoms, 8 k-points) and 1.8 min (64 atoms, 4 k-points) on 4 vCPUs (AMD EPYC).", "Our DFT code, r²SCAN+U relaxation, 8 runs (spin-polarised): from 35 s (32 atoms, 24 k-points, 5 steps) to 1.9 min (64 atoms, 12 k-points, 7 steps) on 16 vCPUs (AMD EPYC), summing to 9.3 min.", "Our DFT code, r²SCAN+U single point with band energies, 4 runs (64 atoms, spin-polarised): from 53 s (8 k-points, bands at 12 k-points) to 4.8 min (60 k-points, bands at 62 k-points) on 16 vCPUs (AMD EPYC), summing to 13 min.", "Our DFT code, r²SCAN+U+SOC single point with band energies (64 atoms, 8 k-points, bands at 12 k-points): 3.4 min on 16 vCPUs (AMD EPYC).", "Together these used 14 vCPU-hours."]}}